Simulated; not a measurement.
{"formula": "YScTeSe", "space_group": "R3m", "property": "plasma frequency and Fermi velocity", "method": {"name": "r²SCAN", "program": "The DFT code and BoltzTraP2 26.3.1", "known_error": "In our tests on 28 metals, its plasma frequencies missed the measured ones by 13% in the median and were mostly too high, most of all in the magnets Fe and FeSn, at 1.7 and 2.6 times the measured."}, "notes": ["BoltzTraP2 interpolated the bands from 598 irreducible k-points. The sums over the Fermi surface are at 300 K, without spin–orbit coupling. The plasma frequency is Drude's, unscreened. All electrons are taken to have one mean free path λ, which isn't calculated. Correlations that make electrons heavier are left out."], "caution": "Some of these results are doubtful; see the notes after them.", "structure": {"cell": {"a": 3.999, "c": 21.386}, "sites": [["Y", "3a", 0, 0, 0], ["Sc", "3a", 0, 0, 0.1879], ["Te", "3a", 0, 0, 0.4298], ["Se", "3a", 0, 0, 0.5913]], "relaxed_in": "r²SCAN", "starting_structure": "a calculated one from the Alexandria database"}, "values": {"plasma_frequency_eV": 1.0, "rms_fermi_velocity_1e5_m_per_s": 2.93, "resistivity_times_mean_free_path_1e-16_ohm_m2": 150, "lowest_plasma_frequency_eV": 0.86, "highest_plasma_frequency_eV": 1.07, "resistivity_times_mean_free_path_along_best_axis_1e-16_ohm_m2": 134, "resistivity_times_mean_free_path_along_worst_axis_1e-16_ohm_m2": 195}, "ground_state": {"method": "r²SCAN", "program": "dft", "energy_above_hull_meV_per_atom": 60, "magnetic_order": "none"}, "notes_on_the_results": {"notes": ["The plasma frequency is 1.07 eV in the ab plane and 0.86 along c, with a root mean square of 1.00. On their own k-mesh, these sums have 0.11 states per eV and atom at the Fermi level.", "The resistivity times λ is 134 × 10⁻¹⁶ Ω m² in the ab plane and 195 along c, with a harmonic mean of 150.", "In this method it has few carriers, whose number rests on a slight overlap of the bands, so these figures are only rough."]}, "run_times": {"this_property": ["r²SCAN single point with band energies, 4 runs (4 atoms, 500 k-points): from 15 s (bands at 98 k-points) to 21 s (bands at 320 k-points) on 4 vCPUs (AMD EPYC), summing to 74 s.", "r²SCAN single point with band energies (4 atoms, 500 k-points, bands at 598 k-points): 9 s on 16 vCPUs (AMD EPYC).", "BoltzTraP2, band interpolation and Boltzmann transport, 3 runs (4 atoms, 3 bands): from 4 s (264 irreducible k-points) to 6 s (598 irreducible k-points) on 4 vCPUs (Intel Xeon), summing to 16 s.", "Together these used 8.4 vCPU-minutes."]}}